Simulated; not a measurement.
{"formula": "NaLaCu2F8", "space_group": "I422", "property": "magnetic ordering temperature, exchange couplings and magnons", "method": {"name": "r²SCAN+U (U = 3 eV on Cu) fit to collinear orders' energies, with a classical Monte Carlo", "program": "The DFT code and UppASD 6.0.2", "known_error": "Our tests had too few crystals with such spins to give its error."}, "notes": ["The couplings are from the energies of collinear orders, with the relaxed crystal held. 14 runs were made, in cells of up to 24 atoms. The k-meshes have 30 to 75 points.", "The Curie–Weiss temperature is much rougher than an ordering temperature, and can have the wrong sign where couplings compete.", "With the same couplings, quantum spins S would have mean-field and Curie–Weiss temperatures (S + 1)/S times as large as these classical ones.", "With a U the couplings and magnons may still be too strong. Classical spins order too low, which can hide that in the temperature.", "The remaining notes are on the crystal's structure and ground state.", "In our tests on five chlorides and bromides, the gap in r²SCAN with a U was up to 1.5 eV too narrow. We have tested no fluoride, whose gap may be several eV too narrow.", "r²SCAN+U can choose the wrong magnetic order, or give one to a crystal that really has none."], "values": {"neel_temperature_K": null}, "structure": {"cell": {"a": 5.492, "c": 10.569}, "sites": [["Na", "2a", 0, 0, 0], ["La", "2b", 0, 0, 0.5], ["Cu", "4d", 0, 0.5, 0.25], ["F", "16k", 0.175, 0.3235, 0.6255]], "relaxed_in": "r²SCAN+U (U = 3 eV on Cu)", "starting_structure": "a guess, made by putting other elements into another crystal's structure, and relaxing or resizing it with learned potentials"}, "ground_state": {"method": "r²SCAN+U", "program": "dft", "energy_above_hull_meV_per_atom": 17, "magnetic_order": "antiferromagnetic"}, "notes_on_the_results": {"notes": ["Without a U, this fit gave KCuF₃ five times its measured temperature, so with spins on Cu none of the figures below is given as a value.", "They are fitted to E = −Σ J e·e over pairs of unit vectors, so a positive J favours parallel spins. There are 7 couplings, out to 7.6 Å, which take in those of longer bonds. The fit misses the energies by 0.00 meV per spin, where those energies span 0.64 meV per spin. The spins are Cu 1.0 μB, by the orders' net moments.", "The chief couplings in meV, each with the first atom's number of such neighbours and how their spins lie: Cu–Cu +0.03 (4 at 3.88 Å, parallel), −0.01 (2 at 5.28 Å, opposed), −0.02 (4 at 5.49 Å, parallel), −0.11 (4 at 6.56 Å, opposed), −0.02 (4 at 6.56 Å, opposed), 0.00 (8 at 7.62 Å, opposed).", "All of one atom's couplings add up to: Cu +0.60 meV. In such a sum each counts as positive where it favours this order. In the model, parallel spins lie 0.53 meV per spin above this order, with the structure held.", "In the model this order is stable against every small turn, so no spiral, canting or other order lies lower.", "In a classical Monte Carlo (UppASD) it orders at 1.8 K, against 2.3 K in mean field. The Curie–Weiss temperature is −1.8 K for these classical spins.", "Magnons, by UppASD's linear spin-wave theory without anisotropy: their band is 1.6 meV wide, and long waves travel at 0.86 km/s in the fastest direction and 0.43 in the slowest."]}, "run_times": {"this_property": ["r²SCAN+U single point, 14 runs (spin-polarised): from 21 s (12 atoms, 75 k-points) to 83 s (24 atoms, 36 k-points) on 4 vCPUs (Intel Xeon), summing to 12 min.", "UppASD, classical Heisenberg Monte Carlo temperature scan with the model's ground state and spin waves (4 spins and 52 couplings per cell, supercells of some thousands of spins): 15 s on 16 vCPUs (Intel Xeon).", "Together these used 51 vCPU-minutes."]}}